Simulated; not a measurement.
{"material": "amorphous As₁₈Se₄₄Te₃₈", "family": "selector and phase-change alloys", "design": {"base": "Se", "second": "As", "second_percent": 18, "third": "Te", "third_percent": 38, "fourth": null, "fourth_percent": 0}, "nominal_atomic_percent": {"As": 18.0, "Se": 44.0, "Te": 38.0}, "method": "One cell of this glass. A learned potential (a NEP) made a melt of about 100 atoms at 1400 K. The DFT code then cooled it on r²SCAN+rVV10's own forces, from 1200 to 300 K at 14 K/ps under 0.3 GPa, at Γ, with large-core PAW datasets, a cutoff of 300 eV, a smearing of 0.15 eV, steps of 10 fs and a loose convergence of the electrons. It then relaxed the atoms and the volume at 0 K, with its usual datasets. One cell's values scatter about the glass's. The load was chosen to bring six trial glasses near their measured densities when a learned potential cooled them. So fast a quench leaves more disorder than a real glass has, and the composition may really crystallise or unmix. The DFT code calculated the cells in r²SCAN+rVV10 at Γ, without spin. A cell counts as relaxed if no force is over 0.15 eV/Å. A learned potential proposes how the ions follow a strain or a field, and directions in which it slides are pinned. That can leave one cell's modulus a fifth too high. The moduli are Voigt's averages, an upper bound. Neighbours are counted within 0.4 Å of the sum of their covalent radii but not across four-membered rings, and their means are over the atoms. The mean bond length averages each kind of bond's median. The formation energy is from the elements' crystals, in the same build and at the same cutoff but on their own k-meshes, with no correction. The electrons' responses are plain r²SCAN's. ε∞ and the Born charges are by perturbation theory, on a shifted 2×2×2 mesh. The spectrum is the DFT code's, of independent electrons on a 2×2×2 mesh, with the empty bands raised by HSE06's shift. Tauc's line is fitted where α is 100,000 to 400,000 per cm. The index is at 1550 nm, from that spectrum alone. The index leaves out the defects' absorption, below the Tauc gap or under 0.25 eV in r²SCAN. From that cut up to the foot of the range of Tauc's fit, or to 0.2 eV above the cut if that is higher, ε₂ is capped by a curve of Tauc's form, (1 − cut/E)², which is scaled to meet the spectrum there, so that ε₂ falls to zero with no step. That shape is a choice. The cut, and the share of ε₂ that the cap keeps, are the whole glass's. A nearly gapless cell's index can be a fifth from the others'. In plain r²SCAN this cell's gap is 0.97 eV at Γ, but 0.89 eV on the spectrum's mesh, so a gap at Γ overstates its band gap.", "check_against_measurements": "None of these values has been checked against measurements.", "atoms_in_the_cell": {"As": 18, "Se": 44, "Te": 38}, "density_g_per_cm3": 4.976, "youngs_modulus_gpa": null, "mean_coordination": 2.24, "mean_bond_length_angstrom": 2.551, "formation_energy_ev_per_atom": 0.05, "static_dielectric_constant": 17.915, "refractive_index": 3.388, "tauc_gap_ev": 1.097, "bulk_modulus_gpa": null, "shear_modulus_gpa": null, "electronic_dielectric_constant": 11.23, "hse06_gap_between_levels_at_gamma_ev": 1.382, "failures": [], "structure_relaxed_by_dft": {"cubic_cell_side_angstrom": 14.778, "positions_angstrom": {"As": [[9.288, 6.32, 12.503], [1.656, 3.786, 3.001], [1.151, 7.308, 1.423], [5.081, 10.334, 7.561], [5.251, 13.839, 0.064], [10.109, 14.233, 1.198], [7.719, 5.477, 10.685], [2.172, 9.267, 0.238], [1.734, 1.807, 6.055], [4.679, 3.254, 11.069], [11.853, 3.717, 11.342], [1.429, 13.954, 10.304], [0.259, 9.544, 4.402], [9.913, 4.488, 8.269], [14.764, 7.506, 7.187], [7.62, 0.255, 10.65], [4.594, 5.496, 9.937], [3.55, 2.518, 14.544]], "Se": [[9.58, 14.747, 9.27], [12.073, 9.598, 6.345], [13.908, 12.755, 12.673], [14.628, 2.878, 9.066], [6.496, 3.378, 12.574], [1.424, 3.191, 0.652], [6.632, 12.016, 0.861], [4.039, 1.126, 5.871], [13.69, 8.278, 1.474], [2.778, 3.635, 12.512], [7.903, 9.863, 13.453], [11.403, 6.403, 11.352], [10.037, 3.002, 12.817], [12.394, 4.948, 6.625], [2.147, 5.237, 9.717], [11.022, 0.279, 6.157], [3.765, 10.913, 5.596], [13.714, 3.543, 12.735], [1.142, 1.54, 3.742], [8.647, 3.354, 10.006], [7.446, 6.049, 5.11], [9.63, 3.445, 4.361], [4.498, 8.651, 0.35], [8.028, 13.344, 12.334], [4.019, 3.956, 3.407], [8.169, 14.014, 3.923], [0.589, 14.501, 6.601], [12.885, 4.376, 2.727], [13.123, 11.704, 6.207], [8.816, 8.597, 11.678], [8.827, 3.047, 6.531], [13.146, 13.928, 9.201], [0.871, 11.828, 11.343], [13.272, 2.779, 7.113], [9.022, 11.93, 7.165], [4.893, 7.934, 7.418], [13.215, 9.811, 9.93], [1.902, 7.931, 3.65], [8.65, 6.484, 8.615], [1.683, 8.507, 12.79], [3.577, 14.371, 11.44], [10.175, 11.815, 1.383], [4.183, 5.978, 2.164], [1.172, 9.513, 6.651]], "Te": [[13.755, 10.442, 14.664], [7.208, 11.144, 9.925], [7.922, 7.343, 1.44], [11.06, 9.333, 8.69], [0.321, 6.253, 12.97], [4.643, 0.315, 2.297], [13.8, 12.267, 2.016], [10.454, 10.469, 14.036], [7.067, 1.407, 3.119], [11.758, 13.184, 4.635], [9.501, 7.521, 5.392], [5.194, 10.371, 11.624], [5.262, 5.005, 14.678], [5.137, 10.421, 2.154], [3.274, 10.248, 9.556], [7.73, 10.672, 5.271], [2.225, 13.039, 7.974], [7.68, 4.541, 1.162], [1.664, 5.47, 7.234], [1.322, 11.741, 3.385], [2.121, 0.241, 13.482], [13.452, 1.33, 10.756], [5.705, 12.519, 4.776], [12.265, 0.369, 14.776], [11.946, 2.337, 3.902], [8.517, 14.429, 6.761], [11.042, 2.782, 0.368], [5.404, 7.533, 4.953], [5.987, 13.562, 9.171], [13.822, 5.848, 4.721], [14.576, 7.626, 9.801], [2.745, 12.855, 0.312], [5.406, 4.291, 7.789], [12.586, 7.161, 13.682], [8.098, 0.175, 14.38], [11.799, 12.903, 11.074], [10.275, 7.63, 2.646], [4.368, 1.723, 8.358]]}}, "notes_on_the_results": {"why_null": "Values of youngs_modulus_gpa, bulk_modulus_gpa and shear_modulus_gpa that aren't known to be sound are left out."}, "run_times": ["melt and quench on a learned NEP in LAMMPS, and an anneal on PET-MAD-S 1.6, of which only 4 hot melts are used here, 6 runs (100 atoms): 898 to 1,132 s each on 4 vCPUs (AMD EPYC).", "r²SCAN+rVV10 dynamics in the DFT code, for one of a quench's four stages, 16 runs (100 atoms): 174 to 291 s each on one H100.", "r²SCAN+rVV10 relaxation, 4 runs (100 atoms): 203 to 533 s each on 8 vCPUs (Intel Xeon).", "r²SCAN optical spectrum and HSE06 levels in the DFT code, 4 runs (100 atoms): 117 to 503 s each on 16 vCPUs (AMD EPYC, Intel Xeon).", "r²SCAN+rVV10 elastic constants in the DFT code, with the ions' moves proposed by the learned potential PET-MAD-S 1.6, 4 runs (100 atoms): 313 to 774 s each on 16 vCPUs (AMD EPYC, Intel Xeon).", "r²SCAN response to a field in the DFT code, 4 runs (100 atoms): 20 to 34 s each on one H100.", "r²SCAN+rVV10 force constants in the DFT code, along moves proposed by the learned potential PET-MAD-S 1.6, 4 runs (100 atoms): 129 to 480 s each on 16 vCPUs (AMD EPYC, Intel Xeon)."]}